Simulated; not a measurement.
{"material": "amorphous SiO₂/largely crystalline HfO₂ with an oxide layer of 50% Ge and 50% Y", "family": "dipole layers between amorphous silica and largely crystalline hafnia", "design": {"dopant": "Y", "codopant": "Ge", "share": 50}, "added_cations_1e14_per_cm2": {"Ge": 3.63, "Y": 3.63}, "method": "Learned potentials made this structure. NEP89 quenched the two films, and PET-MAD relaxed them, and then, with every mass set to 25 u, melted the middle of the stack at 5000 K, held it at 3200 K for 4.5 ps, cooled it to 1400 K in 9 ps and then to 100 K, and relaxed it. r²SCAN at 500 eV (PAW, Γ point, dipole correction) then relaxed it for up to 12 steps, towards 0.12 eV/Å. Atoms tagged 0 stayed where the potentials put them, and those tagged 2 moved as one body. The undoped stacks' and crystalline oxides' values were calculated beforehand in the DFT code, with the same PAW files. A threshold shift is the vacuum step of a blank, which is the same stack with a layer of HfO₂, less this stack's.", "check_against_measurements": "This method missed its check: for six elements, differences between mean shifts were 0.32 V off, where 0.25 was allowed and predicting no change gives 0.44. That supports a large change's direction, and not its size. The other quantities are unchecked. No measured shift was compared for Ge. Measured with Y alone, in other stacks: −0.14 V for 0.1 nm of its oxide, and −0.22 V for 0.7 nm (Zheng et al., IEEE Transactions on Electron Devices, 2022).", "limits": "There is no silicon channel, gate metal or fixed charge, and the layer was put at the interface by hand. The potentials have no explicit long-range electrostatics. PET-MAD's energies favour large dipoles more than r²SCAN's do, so it probably exaggerates differences between layers. The slab's free faces can set its gap. The melt's height is fixed by an assumed volume for each oxide, which the added thickness mostly repeats.", "note": "This is one small glass. Its step scatters from glass to glass by 0.6 to 1.2 V, depending on the layer, so only the mean of many is a prediction. A state's shares are as the DFT code divides it among the atoms, and another division would give other shares.", "zero_of_the_shifts": "The blank only adds HfO₂ to HfO₂, which should shift nothing, yet its vacuum step lies 0.26 ± 0.05 V from that of the stack with no layer, for an unknown cause. So the zero of these shifts is unsure by about that much, and those from the blank were mostly more negative than the measured ones. This layer's mean shift is negative from the blank and positive from the stack with no layer, so the calculation doesn't show which way it moves a threshold.", "threshold_shift_of_all_cells_V": {"mean": -0.162, "standard_error": 0.073, "cells": 127, "mean_from_the_stack_with_no_layer": 0.098}, "r2SCAN": {"vacuum_step_hafnia_less_silica_eV": -2.205, "slab_gap_eV": 4.024, "highest_filled_state_shares": {"Si": 0.03, "O": 0.95, "Hf": 0.0, "Ge": 0.0, "Y": 0.01}, "lowest_empty_state_shares": {"Si": 0.01, "O": 0.51, "Hf": 0.36, "Ge": 0.08, "Y": 0.04}, "threshold_shift_V": 0.605, "largest_force_left_eV_per_angstrom": 0.105, "dopants": {"Ge": {"effective_coordination_number": 3.98, "oxygen_bond_angstrom": 1.756, "share_of_its_oxygens_on_Si": 0.31, "share_of_its_oxygens_on_Hf": 0.62}, "Y": {"effective_coordination_number": 5.59, "oxygen_bond_angstrom": 2.28, "share_of_its_oxygens_on_Si": 0.38, "share_of_its_oxygens_on_Hf": 0.57}}, "Si_O_Si_bridges": 43, "oxygens_on_one_Si": 10, "O_O_bonds": 0}, "structure_from_the_learned_potentials": {"cell_angstrom": [10.5, 10.5, 29.0], "elements": "Si Si Si Si O Si O O O O O O O O Si O Si O O O O Si Si O Si O Si Si O Si O Si O O Si O O Si Si O Si O O O Si O Si O O O O O O O O Si O O O Si O O O O O O Si O O O Si O O O O Hf Hf Hf O O Hf O Hf O Hf O O Hf O O Hf Hf O O Hf Hf O O Hf Hf O O O O Hf O O Hf O Hf O O Hf O O O O O O O Hf O O O O Hf Hf O O O O O Hf Hf O O O O O O O O Hf Hf O Ge O O Ge Y Ge O O O Y Y Y O O O O O O O O Ge", "tags": "1011010101001010100110011001000000101001000111001101111100101101010111101222222221111221111221211111112211122121212122121112112122111222121222221111111111111111111111", "positions_angstrom": [[5.225, 9.911, 11.888], [0.029, 0.477, 6.323], [3.907, 1.968, 11.736], [1.375, 1.148, 10.004], [0.359, 4.674, 5.684], [9.245, 2.514, 11.075], [9.82, 3.483, 7.706], [8.5, 1.166, 11.585], [0.684, 6.24, 7.894], [6.761, 9.706, 12.363], [0.181, 1.954, 5.672], [3.672, 9.9, 7.975], [10.143, 7.561, 10.151], [10.15, 7.222, 5.695], [4.392, 3.889, 9.632], [7.643, 7.976, 5.773], [10.312, 6.19, 9.282], [6.54, 6.491, 7.571], [8.519, 3.264, 5.403], [5.057, 10.176, 10.287], [4.498, 4.96, 15.919], [5.299, 6.483, 8.583], [2.772, 0.63, 7.374], [3.692, 3.092, 12.829], [8.215, 10.421, 12.544], [7.267, 3.893, 7.625], [9.726, 9.904, 8.844], [1.971, 5.075, 11.22], [4.418, 3.445, 8.074], [9.18, 8.419, 6.199], [9.658, 9.838, 5.524], [4.358, 3.107, 6.504], [4.987, 6.878, 5.492], [2.139, 1.494, 8.602], [7.282, 3.832, 15.356], [1.559, 10.446, 6.532], [4.373, 8.568, 12.301], [0.732, 6.16, 6.264], [6.57, 6.749, 5.982], [5.185, 7.958, 9.184], [3.713, 6.039, 6.155], [9.44, 8.628, 7.818], [3.912, 6.239, 7.759], [4.847, 2.614, 10.537], [4.168, 9.201, 9.35], [2.921, 6.397, 11.458], [8.556, 4.02, 8.58], [9.779, 0.637, 7.768], [4.685, 0.774, 12.548], [9.302, 3.506, 12.293], [2.232, 6.563, 5.762], [0.216, 2.18, 10.461], [5.313, 5.262, 9.676], [9.26, 9.166, 12.368], [8.338, 3.113, 9.875], [8.912, 8.26, 10.974], [7.074, 5.351, 5.332], [8.817, 5.601, 8.903], [8.219, 0.317, 14.111], [9.993, 3.36, 6.095], [0.616, 5.273, 10.346], [2.547, 1.224, 11.132], [3.708, 4.437, 5.807], [0.576, 10.222, 9.734], [3.584, 1.677, 6.415], [1.51, 4.618, 12.726], [7.146, 3.866, 6.001], [2.898, 4.17, 10.233], [2.866, 8.7, 10.201], [8.549, 9.512, 9.934], [2.959, 7.999, 11.668], [5.812, 2.971, 5.77], [9.22, 2.271, 18.124], [0.784, 6.993, 23.615], [7.787, 6.993, 23.608], [4.287, 0.374, 22.137], [6.036, 3.039, 23.238], [7.786, 0.376, 22.139], [6.036, 4.509, 21.845], [9.538, 7.038, 21.652], [9.535, 3.038, 23.244], [8.53, 8.288, 15.758], [2.693, 6.851, 19.595], [3.802, 8.624, 16.853], [10.172, 8.79, 16.794], [6.037, 7.037, 21.652], [9.537, 4.51, 21.854], [1.485, 1.848, 16.588], [2.706, 6.6, 14.721], [9.417, 8.879, 18.841], [6.798, 9.296, 16.339], [7.787, 5.624, 22.135], [7.782, 4.186, 23.665], [1.45, 3.093, 18.288], [0.786, 5.626, 22.14], [4.422, 6.971, 15.952], [6.008, 2.916, 14.938], [6.921, 3.526, 19.422], [0.892, 4.984, 17.606], [3.316, 9.574, 18.452], [0.976, 8.754, 15.342], [5.537, 0.156, 15.615], [2.533, 1.79, 21.655], [2.535, 9.762, 21.854], [9.59, 0.491, 19.036], [8.424, 0.163, 16.71], [4.458, 5.823, 20.002], [0.784, 0.376, 22.141], [6.038, 1.786, 21.655], [5.958, 7.43, 19.446], [2.532, 7.04, 21.657], [9.478, 4.902, 18.524], [4.286, 5.625, 22.136], [0.847, 5.929, 19.956], [4.288, 6.991, 23.61], [4.18, 8.338, 19.781], [9.535, 9.761, 21.849], [4.287, 4.184, 23.663], [4.225, 0.515, 19.95], [6.037, 9.758, 21.848], [5.944, 1.711, 19.545], [2.819, 0.95, 17.872], [7.732, 6.422, 19.858], [0.786, 1.744, 23.616], [10.5, 6.87, 17.46], [9.588, 6.928, 19.422], [2.536, 3.038, 23.241], [10.27, 6.595, 14.003], [7.785, 9.435, 23.665], [0.783, 9.436, 23.666], [6.44, 8.997, 18.234], [7.676, 0.645, 19.91], [2.591, 1.991, 19.608], [2.535, 8.289, 23.242], [4.287, 9.433, 23.664], [0.786, 4.186, 23.668], [1.082, 4.004, 15.833], [7.786, 1.744, 23.614], [7.77, 5.082, 14.46], [4.285, 1.742, 23.61], [2.536, 4.511, 21.852], [9.535, 1.789, 21.658], [6.036, 8.287, 23.238], [9.535, 8.288, 23.238], [7.203, 4.245, 16.952], [1.279, 7.53, 14.144], [4.222, 3.076, 19.632], [5.523, 2.079, 17.564], [8.252, 3.689, 18.316], [10.113, 4.358, 13.942], [9.057, 1.158, 15.381], [3.315, 2.22, 15.645], [1.766, 8.477, 18.86], [8.633, 2.883, 15.294], [4.965, 4.485, 18.077], [7.988, 7.207, 13.807], [3.065, 4.241, 14.406], [6.031, 7.78, 15.101], [0.376, 0.206, 17.383], [5.502, 6.572, 17.719], [0.827, 0.717, 20.022], [2.708, 5.675, 17.92], [7.941, 7.18, 11.626], [0.242, 1.435, 15.043], [1.731, 8.357, 12.665], [5.033, 1.769, 15.89]]}, "structure_after_r2SCAN": {"cell_angstrom": [10.5, 10.5, 29.0], "elements": "Si Si Si Si O Si O O O O O O O O Si O Si O O O O Si Si O Si O Si Si O Si O Si O O Si O O Si Si O Si O O O Si O Si O O O O O O O O Si O O O Si O O O O O O Si O O O Si O O O O Hf Hf Hf O O Hf O Hf O Hf O O Hf O O Hf Hf O O Hf Hf O O Hf Hf O O O O Hf O O Hf O Hf O O Hf O O O O O O O Hf O O O O Hf Hf O O O O O Hf Hf O O O O O O O O Hf Hf O Ge O O Ge Y Ge O O O Y Y Y O O O O O O O O Ge", "tags": "1011010101001010100110011001000000101001000111001101111100101101010111101222222221111221111221211111112211122121212122121112112122111222121222221111111111111111111111", "positions_angstrom": [[5.252, 9.998, 11.885], [0.029, 0.477, 6.323], [3.869, 2.026, 11.722], [1.366, 1.164, 9.997], [0.359, 4.674, 5.684], [9.283, 2.58, 11.05], [9.82, 3.483, 7.706], [8.537, 1.229, 11.544], [0.684, 6.24, 7.894], [6.786, 9.843, 12.407], [0.181, 1.954, 5.672], [3.672, 9.9, 7.975], [10.111, 7.608, 10.124], [10.15, 7.222, 5.695], [4.393, 3.918, 9.615], [7.643, 7.976, 5.773], [10.294, 6.226, 9.264], [6.54, 6.491, 7.571], [8.519, 3.264, 5.403], [5.12, 10.204, 10.276], [4.542, 5.399, 15.797], [5.299, 6.483, 8.583], [2.772, 0.63, 7.374], [3.639, 3.18, 12.783], [8.263, 10.537, 12.53], [7.267, 3.893, 7.625], [9.726, 9.904, 8.844], [1.998, 5.186, 11.173], [4.418, 3.445, 8.074], [9.18, 8.419, 6.199], [9.658, 9.838, 5.524], [4.358, 3.107, 6.504], [4.987, 6.878, 5.492], [2.139, 1.494, 8.602], [7.255, 4.228, 15.184], [1.559, 10.446, 6.532], [4.389, 8.656, 12.301], [0.732, 6.16, 6.264], [6.57, 6.749, 5.982], [5.207, 7.965, 9.18], [3.713, 6.039, 6.155], [9.44, 8.628, 7.818], [3.912, 6.239, 7.759], [4.818, 2.643, 10.525], [4.225, 9.231, 9.333], [2.975, 6.488, 11.459], [8.556, 4.02, 8.58], [9.779, 0.637, 7.768], [4.669, 0.847, 12.529], [9.374, 3.575, 12.265], [2.232, 6.563, 5.762], [0.233, 2.234, 10.412], [5.335, 5.27, 9.678], [9.269, 9.245, 12.334], [8.325, 3.148, 9.885], [8.892, 8.325, 10.936], [7.074, 5.351, 5.332], [8.817, 5.601, 8.903], [8.376, 0.458, 14.087], [9.993, 3.36, 6.095], [0.629, 5.355, 10.339], [2.527, 1.251, 11.135], [3.708, 4.437, 5.807], [0.559, 10.238, 9.756], [3.584, 1.677, 6.415], [1.536, 4.788, 12.692], [7.146, 3.866, 6.001], [2.904, 4.258, 10.2], [2.906, 8.767, 10.161], [8.518, 9.568, 9.909], [2.987, 8.097, 11.626], [5.812, 2.971, 5.77], [9.263, 2.756, 17.929], [0.8, 7.576, 23.442], [7.804, 7.576, 23.435], [4.303, 0.957, 21.965], [6.052, 3.622, 23.065], [7.803, 0.959, 21.966], [6.053, 5.092, 21.672], [9.555, 7.621, 21.48], [9.552, 3.621, 23.072], [8.508, 8.659, 15.823], [2.719, 7.448, 19.378], [4.275, 9.255, 16.433], [10.24, 9.194, 16.676], [6.054, 7.62, 21.48], [9.553, 5.093, 21.681], [1.507, 2.268, 16.436], [2.742, 6.97, 14.604], [9.492, 9.323, 18.728], [6.701, 9.672, 16.206], [7.803, 6.207, 21.962], [7.799, 4.769, 23.492], [1.503, 3.523, 18.132], [0.803, 6.209, 21.968], [4.489, 7.397, 15.711], [5.91, 3.44, 14.736], [6.946, 4.04, 19.226], [0.968, 5.413, 17.45], [3.786, 10.078, 18.147], [0.967, 9.118, 15.162], [5.761, 0.675, 15.324], [2.549, 2.373, 21.483], [2.552, 10.345, 21.681], [9.58, 0.958, 18.847], [8.339, 0.587, 16.685], [4.487, 6.384, 19.817], [0.801, 0.959, 21.968], [6.054, 2.37, 21.482], [5.963, 7.936, 19.323], [2.549, 7.624, 21.484], [9.51, 5.374, 18.348], [4.303, 6.208, 21.964], [0.886, 6.517, 19.811], [4.304, 7.574, 23.438], [4.209, 8.87, 19.709], [9.552, 10.344, 21.676], [4.304, 4.767, 23.491], [4.296, 1.034, 19.787], [6.054, 10.342, 21.676], [5.984, 2.23, 19.368], [2.817, 1.296, 17.71], [7.727, 6.909, 19.711], [0.802, 2.327, 23.443], [10.606, 7.315, 17.354], [9.595, 7.374, 19.257], [2.552, 3.621, 23.068], [10.314, 6.83, 13.994], [7.801, 10.018, 23.493], [0.8, 10.019, 23.493], [6.212, 9.658, 18.17], [7.711, 1.171, 19.761], [2.622, 2.396, 19.418], [2.551, 8.872, 23.069], [4.303, 10.016, 23.492], [0.803, 4.77, 23.495], [1.164, 4.41, 15.713], [7.803, 2.327, 23.442], [7.839, 5.409, 14.279], [4.302, 2.325, 23.437], [2.553, 5.094, 21.679], [9.552, 2.372, 21.486], [6.053, 8.87, 23.065], [9.552, 8.871, 23.066], [7.214, 4.703, 16.767], [1.27, 7.823, 14.046], [4.221, 3.56, 19.412], [5.556, 2.478, 17.38], [8.281, 4.164, 18.114], [10.13, 4.558, 13.858], [9.031, 1.498, 15.329], [3.349, 2.594, 15.523], [2.128, 8.998, 18.288], [8.498, 3.167, 15.148], [4.992, 5.007, 17.935], [8.058, 7.522, 13.773], [3.172, 4.559, 14.243], [6.132, 8.105, 14.878], [0.336, 0.658, 17.184], [5.55, 7.13, 17.546], [0.812, 1.238, 19.847], [2.761, 6.142, 17.784], [7.898, 7.29, 11.608], [0.181, 1.956, 14.935], [1.705, 8.527, 12.511], [5.084, 2.198, 15.698]]}, "run_times": ["melt and quench of 2 cells with the learned potential PET-MAD, 64 runs (166 atoms): 2,985 to 5,822 s each on 4 vCPUs (AMD EPYC, Intel Xeon).", "r²SCAN relaxation, 128 runs (166 atoms): 103 to 894 s each on 16 vCPUs (AMD EPYC, Intel Xeon).", "HSE06 single point, 4 runs (166 atoms): 470 to 863 s each on 16 vCPUs (AMD EPYC, Intel Xeon)."]}